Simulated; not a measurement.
{"step": "Ir(cyclo[CCHCHCHCH])(cod)* → Ir(cod)* + cyclo[CCHCHCHCH]*", "abbreviations": {"cod": "1,5-cyclooctadiene, C8H12"}, "face": "Ir(211)", "about": "Part of a network of reactions for the thermal atomic layer deposition of Ir on itself. The slab was cut from the crystal at rev-vdW-DF2's lattice (a = 3.859 Å), and is 8.5 Å thick, with its lowest 50% of atoms held. It has (111) terraces three atoms wide, between (100) steps. In rev-vdW-DF2's tests of this slab with Cl, CO and an adatom, a finer k-mesh than the energies' moved an energy of adsorption by up to 0.008 eV (0.4%), a wider cell (where the site was the same) by 0.009 eV (0.5%), and more held layers by 0.02 eV (1.2%), where the percentages are of those energies' mean size.", "method": "Plane-wave PAW DFT in our DFT code. rev-vdW-DF2 made the structures and vibrations, from starts that learned potentials proposed, and r²SCAN+rVV10, optB88-vdW and RPBE are single points on those structures. optB88-vdW is close kin to rev-vdW-DF2, so their agreement shows little, and RPBE has no dispersion, so it binds large fragments too weakly. A star marks what is adsorbed. Each fragment is alone in its cell on a clean face, where a film that grows is crowded and rough. Energies are electronic, with no zero-point energy unless they say so. The slab is Ir120, with its lowest 60 atoms held, in a cell of 1.82 nm² by 27.5 Å, with a dipole correction. Its k-mesh is 2×2 shifted for structures and 2×2 shifted for energies, which are extrapolated from a Gaussian smearing of 0.2 eV. Each energy had a search for lower electronic states. rev-vdW-DF2's also tested for a magnet, and the other methods have spin only where it found one. Wavenumbers are with the slab held still, so by the reduced mass the stretch of a bond to one of its atoms is too low, by up to about half where that atom is much the lighter. Reactants and products are each at their lowest found, and apart, from runs that aren't among those timed here. Atoms count as bonded within 1.22 times the sum of their covalent radii plus 0.1 Å, and hollows of different stacking aren't told apart.", "search": "The learned potential PET-MAD began 32 scans, and refined the lowest, which it also tried at 24 other places. Another learned potential climbed from 32 copies of the lowest tops. DFT tried 3 of the lowest paths, and a lower one may exist. Moves between sites and conformers are taken to be faster than the step. One calculator jumped between all these structures, which is the likely cause of any warning on its trajectory's energy.", "known_errors": ["Against 15 barriers of small molecules on Ru, Rh, Ir and NiAl, derived from measurements (three are those of functionals that match molecular beams, one of them RPBE), the mean absolute error was 0.41 eV (46% of the mean size) in rev-vdW-DF2, 0.50 (55%) in r²SCAN+rVV10, 0.35 (39%) in optB88-vdW and 0.16 (18%) in RPBE. On average rev-vdW-DF2 put the 7 from the gas 0.56 eV (77%) too low, the 5 splittings on the surface 0.29 eV (31%) too low and the 3 recombinations 0.28 eV (22%) too high. In rev-vdW-DF2, 29 differences between them of over 0.2 eV (0.87 on average) were 58% off, and 86% had the right sign. So rev-vdW-DF2 missed our pass mark (0.2 eV and 25%, with differences under 50% off and 85% right in sign). RPBE met it. Trends between faces are barely tested. No measured case had a halogen, a precursor or a large ligand, or was on Mo or a silicide.", "In all 26 whole reactions that were checked against tabulated enthalpies (of metal halides, carbonyls and RuO₄), all four methods put the way from the gaseous precursor to the film too far uphill, by a mean 1.6 to 1.9 eV a molecule (47% to 57% of the mean size). Their spread doesn't show this error, and how it's shared among the steps is unknown.", "A random 162 steps were searched again on PET-MAD alone, about three times as hard and from another seed. In rev-vdW-DF2 its top was over 0.1 eV lower (about 14% of a typical barrier) in 24, and that much higher in 11. Only 10 of the lower ones were converged saddles that lead to the products, and those were at most 0.5 eV lower.", "As a test of the program alone, VASP made r²SCAN+rVV10 single points on the same structures for 1099 steps of smaller fragments without spin. Its barriers differed from our DFT code's by a mean 0.004 eV (0.6% of their mean size), and by at most 0.03."], "outcome": "On the lowest proposed path DFT found no saddle, and its products relaxed straight back to the reactants. The path may rise further, so the barrier is a lower bound for it. The top is no stationary point: DFT relaxed it with its reacting coordinates held where PET-MAD's path was highest, and with springs on any other bond within the adsorbate that was about to part.", "top_above_the_reactants_eV": {"rev-vdW-DF2": 0.55, "r²SCAN+rVV10": 0.48, "optB88-vdW": 0.6, "RPBE": 0.5, "range": "0.12 eV, 23% of their mean size (0.12 eV without RPBE)"}, "reaction_energy_eV": {"rev-vdW-DF2": -0.31, "r²SCAN+rVV10": -0.49, "optB88-vdW": -0.25, "RPBE": -0.21, "range": "0.28 eV, 89% of their mean size (0.24 eV without RPBE)", "signs": "agree"}, "rates": {"about": "By transition-state theory, at kT/h over the highest in free energy of the top and the two sides, with no tunnelling, diffusion or count of equivalent paths. Where two fragments meet, a constant is per site, and is to be multiplied by both coverages. The adsorbate's atoms vibrate harmonically on a rigid slab, with imaginary modes and those under 50 cm⁻¹ raised to that, which understates the entropy of what is loosely bound.", "°C": [200, 300, 400], "forward": {"rev-vdW-DF2_zero_point_change_to_the_top_eV": -0.03, "rev-vdW-DF2_prefactor_over_the_top_at_300_°C_per_s": "4.2e+12", "log10_rate_constant_per_s": {"rev-vdW-DF2": [7.0, 8.0, 8.7], "r²SCAN+rVV10": [7.7, 8.6, 9.2], "optB88-vdW": [6.5, 7.6, 8.4], "RPBE": [7.6, 8.5, 9.1], "range": [1.2, 1.0, 0.8], "range_without_RPBE": [1.2, 1.0, 0.8]}}, "backward": {"rev-vdW-DF2_zero_point_change_to_the_top_eV": -0.04, "rev-vdW-DF2_prefactor_over_the_top_at_300_°C_per_s": "8.0e+11", "log10_rate_constant_per_s": {"rev-vdW-DF2": [3.2, 4.7, 5.8], "r²SCAN+rVV10": [2.0, 3.7, 4.9], "optB88-vdW": [3.4, 4.9, 5.9], "RPBE": [4.8, 6.1, 6.9], "range": [2.8, 2.4, 2.0], "range_without_RPBE": [1.4, 1.2, 1.0]}}}, "in_rev-vdW-DF2": {"apart": {"Ir(cyclo[CCHCHCHCH])(cod)*": "Ir to 5 Ir; C to 1 Ir (×7)", "Ir(cod)*": "Ir to 5 Ir", "cyclo[CCHCHCHCH]*": "C to 1 Ir (×5)"}, "along_the_path": {"before": {"eV_against_the_top_on_the_structures_mesh": -0.58, "parting_Ir1–C22_Å": 2.13, "bonded": "Ir to 5 Ir; C to 1 Ir (×7)"}, "top": {"eV_against_the_top_on_the_structures_mesh": 0.0, "parting_Ir1–C22_Å": 3.08, "bonded": "Ir to 5 Ir; C to 1 Ir (×6)"}}, "at_the_top": {"bonds_to_the_slab_Å": {"Ir1–Ir(s)": [2.61, 2.65, 2.68, 2.71, 2.78], "C14–Ir(s)": [2.13], "C22–Ir(s)": [2.03], "C23–Ir(s)": [2.1], "C25–Ir(s)": [2.28], "C27–Ir(s)": [2.26], "C29–Ir(s)": [2.11]}, "own_bonds_Å": {"Ir1–C2": 2.21, "Ir1–C4": 2.15, "C2–C4": 1.44, "C4–C6": 1.52, "C6–C9": 1.54, "Ir1–C12": 2.14, "C9–C12": 1.53, "C12–C14": 1.5, "C14–H15": 1.14, "C14–C16": 1.52, "C2–C19": 1.52, "C16–C19": 1.55, "C22–C23": 1.48, "C23–C25": 1.44, "C25–C27": 1.48, "C22–C29": 1.48, "C27–C29": 1.45}, "bader_charge_e": -0.19, "bader_charges_e": {"Ir1": 0.25, "C2": -0.13, "C4": -0.08, "C6": 0.05, "C9": 0.05, "C12": -0.09, "C14": -0.12, "C16": 0.05, "C19": 0.04, "C22": -0.17, "C23": -0.12, "C25": -0.08, "C27": -0.08, "C29": -0.12}, "work_function_eV": {"clean": 5.53, "with_it": 4.43}, "d_band_centre_of_the_bonded_atoms_when_clean_eV": -2.05, "largest_move_of_a_slab_atom_Å": 0.27, "wavenumbers_cm-1": "46 69 84 94 107 114 127 147 163 193 209 226 261 273 297 322 378 405 433 448 484 515 564 598 622 628 679 742 745 752 757 766 767 792 806 825 843 847 853 913 917 951 959 973 979 983 984 1029 1032 1039 1070 1082 1085 1129 1156 1188 1192 1207 1216 1237 1240 1261 1279 1288 1298 1311 1317 1329 1332 1385 1412 1424 1432 1448 2440 2756 2891 2903 2909 2917 2921 2959 2972 2979 3012 3016 3093 3103 3110 3120", "structure_Å": "Ir1 0.00 0.00 0.94; C2 -1.46 0.57 2.49; H3 -2.00 1.52 2.24; C4 -0.11 0.79 2.94; H5 0.25 1.83 2.90; C6 0.48 -0.09 4.02; H7 1.34 0.42 4.47; H8 -0.27 -0.20 4.83; C9 0.91 -1.46 3.47; H10 2.00 -1.47 3.38; H11 0.65 -2.27 4.17; C12 0.33 -1.78 2.08; H13 1.05 -2.37 1.49; C14 -1.03 -2.40 2.00; H15 -0.96 -3.53 2.02; C16 -2.01 -1.96 3.08; H17 -1.55 -2.20 4.06; H18 -2.92 -2.57 3.02; C19 -2.42 -0.47 3.06; H20 -2.66 -0.16 4.09; H21 -3.35 -0.38 2.49; C22 2.98 0.62 1.44; C23 3.97 -0.38 1.92; H24 3.72 -1.38 2.27; C25 5.18 0.35 2.17; H26 6.08 -0.05 2.64; C27 4.86 1.79 2.18; H28 5.50 2.54 2.65; C29 3.44 1.94 1.93; H30 2.79 2.73 2.28; Ir(s) 0.01 1.45 -1.35; Ir(s) 0.55 -1.27 -1.35; Ir(s) 2.34 0.48 -0.48; Ir(s) -2.24 0.99 0.03; Ir(s) -1.73 -1.81 0.07; Ir(s) 4.90 -0.41 0.04; Ir(s) 4.32 2.33 0.05"}}, "notes": ["Whatever has over nine atoms other than H is in a wider cell than the rest. Each energy is taken against its own cell's clean slab."], "doubts": ["Some of these results are doubtful; see the notes after them."], "notes_on_the_results": {"doubts": ["Ir(cyclo[CCHCHCHCH])(cod)* has a ring that lies on the slab, and holds its Ir by only one carbon, so it's well on the way to splitting."]}, "run_times": ["a search for a fragment's poses with the learned potential PET-MAD (150 atoms): 1,987 s on 16 vCPUs (AMD EPYC).", "a search for a step's saddles with the learned potential PET-MAD (150 atoms): 4,092 s on 16 vCPUs (AMD EPYC).", "rev-vdW-DF2 search for a saddle and its ends in our DFT code, with the learned potential PET-MAD choosing the steps, 2 runs (150 atoms): 2,402 to 6,038 s each on 16 vCPUs (AMD EPYC, Intel Xeon).", "rev-vdW-DF2 relaxation of a slab in our DFT code (120 atoms): 117 s on 16 vCPUs (AMD EPYC).", "rev-vdW-DF2 single point on a slab in our DFT code, with a search for lower electronic states, 3 runs (120 to 150 atoms): 104 to 751 s each on 16 vCPUs (AMD EPYC, Intel Xeon).", "r²SCAN+rVV10 single point on a slab in our DFT code, with a search for lower electronic states, 2 runs (120 to 150 atoms): 311 to 328 s each on 16 vCPUs (AMD EPYC).", "optB88-vdW single point on a slab in our DFT code, with a search for lower electronic states, 2 runs (120 to 150 atoms): 108 to 120 s each on 16 vCPUs (AMD EPYC).", "RPBE single point on a slab in our DFT code, with a search for lower electronic states, 2 runs (120 to 150 atoms): 76 to 91 s each on 16 vCPUs (AMD EPYC).", "searches for saddles and their ends with a learned potential, and not DFT (150 atoms): 29 s on one shared H100.", "rev-vdW-DF2 force constants of an adsorbate by finite differences in our DFT code, 5 runs (150 atoms): 1,432 to 4,876 s each on 16 vCPUs (AMD EPYC, Intel Xeon)."]}